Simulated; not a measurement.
{"formula": "Sr2CuGa", "space_group": "P2_1/m", "property": "plasma frequency and Fermi velocity", "method": {"name": "r²SCAN", "program": "The DFT code and BoltzTraP2 26.3.1", "known_error": "In our tests on 28 metals, its plasma frequencies missed the measured ones by 13% in the median and were mostly too high, most of all in the magnets Fe and FeSn, at 1.7 and 2.6 times the measured."}, "notes": ["BoltzTraP2 interpolated the bands from 628 irreducible k-points. The sums over the Fermi surface are at 300 K, without spin–orbit coupling. The plasma frequency is Drude's, unscreened. All electrons are taken to have one mean free path λ, which isn't calculated. Correlations that make electrons heavier are left out."], "caution": "The crystal's structure or ground state is in some doubt; see the notes after the results.", "values": {"plasma_frequency_eV": 2.25, "rms_fermi_velocity_1e5_m_per_s": 3.4, "resistivity_times_mean_free_path_1e-16_ohm_m2": 38.8, "lowest_plasma_frequency_eV": 1.19, "highest_plasma_frequency_eV": 3.38, "resistivity_times_mean_free_path_along_best_axis_1e-16_ohm_m2": 19.4, "resistivity_times_mean_free_path_along_worst_axis_1e-16_ohm_m2": 96.1}, "structure": {"cell": {"a": 5.871, "b": 4.558, "c": 9.031, "beta": 101.34}, "sites": [["Sr", "2e", 0.2206, 0.25, 0.4331], ["Sr", "2e", 0.7178, 0.25, 0.9207], ["Cu", "2e", 0.188, 0.25, 0.7715], ["Ga", "2e", 0.6854, 0.25, 0.269]], "relaxed_in": "r²SCAN", "starting_structure": "a guess, made by putting other elements into a known structure and scaling its cell"}, "ground_state": {"method": "r²SCAN", "program": "dft", "energy_above_hull_meV_per_atom": 37, "magnetic_order": "none"}, "notes_on_the_results": {"notes": ["The plasma frequency is 3.38 eV along b, 1.50 at 17° from [101] and 1.19 at 7° from [10−1], with a root mean square of 2.25. On their own k-mesh, these sums have 0.49 states per eV and atom at the Fermi level.", "The resistivity times λ is 19.4 × 10⁻¹⁶ Ω m² along b, 65.8 at 12° from [101] and 96.1 at 12° from [10−1], with a harmonic mean of 38.8.", "The remaining notes are on the crystal's structure and ground state.", "Another structure of this formula, one from Alexandria in space group R3m, lies 19 meV per atom below the crystal."]}, "run_times": {"this_property": ["r²SCAN single point with band energies, 5 runs (8 atoms, 210 k-points): from 7 s (bands at 87 k-points) to 15 s (bands at 320 k-points) on 16 vCPUs (AMD EPYC), summing to 53 s.", "BoltzTraP2, band interpolation and Boltzmann transport, 3 runs (8 atoms, 8 bands): from 4 s (87 irreducible k-points) to 5 s (628 irreducible k-points) on 4 vCPUs (Intel Xeon), summing to 13 s.", "Together these used 15 vCPU-minutes."]}}